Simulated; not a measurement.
{"material": "amorphous SiO₂/largely crystalline HfO₂ with an oxide layer of 75% Ra and 25% Y", "family": "dipole layers between amorphous silica and largely crystalline hafnia", "design": {"dopant": "Ra", "codopant": "Y", "share": 25}, "added_cations_1e14_per_cm2": {"Ra": 5.44, "Y": 1.81}, "method": "Learned potentials made this structure. NEP89 quenched the two films, and PET-MAD relaxed them, and then, with every mass set to 25 u, melted the middle of the stack at 5000 K, held it at 3200 K for 4.5 ps, cooled it to 1400 K in 9 ps and then to 100 K, and relaxed it. r²SCAN at 500 eV (PAW, Γ point, dipole correction) then relaxed it for up to 12 steps, towards 0.12 eV/Å. Atoms tagged 0 stayed where the potentials put them, and those tagged 2 moved as one body. The undoped stacks' and crystalline oxides' values were calculated beforehand in the DFT code, with the same PAW files. A threshold shift is the vacuum step of a blank, which is the same stack with a layer of HfO₂, less this stack's.", "check_against_measurements": "This method missed its check: for six elements, differences between mean shifts were 0.32 V off, where 0.25 was allowed and predicting no change gives 0.44. That supports a large change's direction, and not its size. The other quantities are unchecked. No measured shift was compared for Ra. Measured with Y alone, in other stacks: −0.14 V for 0.1 nm of its oxide, and −0.22 V for 0.7 nm (Zheng et al., IEEE Transactions on Electron Devices, 2022).", "limits": "There is no silicon channel, gate metal or fixed charge, and the layer was put at the interface by hand. The potentials have no explicit long-range electrostatics. PET-MAD's energies favour large dipoles more than r²SCAN's do, so it probably exaggerates differences between layers. The slab's free faces can set its gap. The melt's height is fixed by an assumed volume for each oxide, which the added thickness mostly repeats.", "note": "This is one small glass. Its step scatters from glass to glass by 0.6 to 1.2 V, depending on the layer, so only the mean of many is a prediction. A state's shares are as the DFT code divides it among the atoms, and another division would give other shares.", "zero_of_the_shifts": "The blank only adds HfO₂ to HfO₂, which should shift nothing, yet its vacuum step lies 0.26 ± 0.05 V from that of the stack with no layer, for an unknown cause. So the zero of these shifts is unsure by about that much, and those from the blank were mostly more negative than the measured ones.", "threshold_shift_of_all_cells_V": {"mean": -0.952, "standard_error": 0.089, "cells": 128, "mean_from_the_stack_with_no_layer": -0.687}, "r2SCAN": {"vacuum_step_hafnia_less_silica_eV": -0.294, "slab_gap_eV": 3.617, "highest_filled_state_shares": {"O": 0.93, "Si": 0.0, "Hf": 0.04, "Ra": 0.03, "Y": 0.0}, "lowest_empty_state_shares": {"O": 0.6, "Si": 0.08, "Hf": 0.04, "Ra": 0.21, "Y": 0.07}, "threshold_shift_V": -1.401, "largest_force_left_eV_per_angstrom": 0.078, "dopants": {"Ra": {"effective_coordination_number": 5.49, "oxygen_bond_angstrom": 2.766, "share_of_its_oxygens_on_Si": 0.36, "share_of_its_oxygens_on_Hf": 0.71}, "Y": {"effective_coordination_number": 4.71, "oxygen_bond_angstrom": 2.227, "share_of_its_oxygens_on_Si": 0.78, "share_of_its_oxygens_on_Hf": 0.22}}, "Si_O_Si_bridges": 42, "oxygens_on_one_Si": 11, "O_O_bonds": 0}, "structure_from_the_learned_potentials": {"cell_angstrom": [10.5, 10.5, 30.0], "elements": "O O O O O Si Si O O O O O O O Si O O Si O O O Si Si Si Si O O Si O O O Si O Si O O O O O O O Si O O O Si O Si O O Si Si O O Si O Si O O Si Si O O O Si O Si O O Si O Si O O O O Hf Hf O Hf Hf O O O O O O O O Hf O O Hf Hf O Hf O Hf Hf O O O Hf O Hf Hf O Hf O Hf O O O O Hf O Hf Hf O Hf O Hf O Hf O O O O O O O O O O O O O O O Hf Hf Hf O O Ra Ra O Y O Y Ra Ra O Ra O O O O Ra O O", "tags": "00010000110000011110000101110100111110010010011010111110110100111001111021121221221111122221212221111121122211212212122211121112221211222121211211111111111111111", "positions_angstrom": [[8.595, 2.858, 5.285], [7.49, 2.323, 7.595], [4.572, 2.184, 7.879], [4.724, 4.705, 13.181], [8.938, 7.068, 8.536], [7.246, 3.088, 6.186], [4.482, 1.883, 6.29], [7.182, 4.684, 6.468], [2.17, 5.928, 12.688], [4.541, 7.808, 9.867], [0.291, 10.341, 7.949], [3.583, 8.041, 5.833], [9.866, 8.601, 6.243], [5.073, 6.066, 6.397], [10.054, 2.414, 5.887], [2.433, 3.668, 12.114], [1.283, 5.254, 10.082], [5.14, 2.475, 9.352], [3.787, 10.164, 10.518], [5.875, 2.416, 5.606], [7.478, 7.368, 6.434], [3.532, 6.531, 6.437], [8.811, 2.454, 8.517], [6.171, 4.777, 12.476], [6.568, 6.095, 6.971], [7.891, 0.955, 12.203], [1.952, 8.379, 10.2], [3.782, 1.012, 11.426], [2.935, 6.519, 7.957], [5.872, 3.896, 9.321], [10.207, 0.818, 5.549], [3.209, 9.513, 6.42], [3.807, 5.16, 9.664], [0.636, 8.472, 11.06], [2.654, 0.807, 12.587], [9.871, 9.129, 10.123], [8.956, 1.092, 9.459], [2.65, 5.409, 5.623], [6.499, 6.269, 8.592], [6.282, 1.545, 10.126], [4.184, 0.282, 6.045], [2.167, 3.931, 6.164], [8.855, 3.546, 9.67], [8.343, 9.506, 8.062], [10.048, 2.59, 7.497], [8.966, 7.521, 10.11], [6.769, 3.278, 12.187], [9.527, 10.202, 8.959], [10.415, 4.364, 12.242], [0.786, 3.398, 5.461], [5.43, 5.442, 9.598], [1.046, 0.618, 12.379], [10.247, 7.098, 11.108], [5.97, 5.684, 11.153], [1.33, 4.849, 11.674], [2.064, 4.099, 7.798], [3.409, 8.855, 9.548], [0.048, 1.15, 13.535], [1.741, 9.798, 5.825], [3.106, 4.627, 13.278], [8.673, 8.107, 7.267], [3.147, 9.31, 8.023], [8.273, 8.001, 13.772], [7.146, 5.565, 13.529], [7.406, 6.871, 14.501], [3.262, 2.797, 5.759], [2.335, 5.307, 8.869], [7.654, 7.867, 10.83], [5.157, 1.056, 12.377], [6.539, 1.684, 11.737], [0.684, 9.43, 12.371], [0.245, 10.005, 6.359], [3.958, 2.728, 24.649], [4.378, 10.244, 16.177], [0.913, 2.878, 17.003], [1.516, 2.728, 24.709], [9.553, 0.924, 20.588], [2.666, 4.477, 24.284], [9.166, 7.977, 22.695], [6.046, 9.404, 15.872], [0.077, 6.226, 23.185], [9.207, 9.732, 24.645], [4.541, 6.228, 20.897], [2.088, 4.744, 19.305], [0.154, 1.046, 18.945], [5.195, 9.676, 21.076], [7.258, 8.915, 17.409], [9.206, 2.731, 24.647], [6.765, 2.729, 24.702], [2.665, 0.977, 24.282], [6.446, 0.979, 22.884], [10.032, 4.428, 18.822], [7.912, 4.478, 24.276], [3.723, 4.356, 20.541], [1.516, 9.725, 24.708], [0.079, 2.729, 23.179], [9.168, 0.985, 22.691], [1.315, 2.761, 18.965], [3.817, 1.066, 20.444], [9.778, 7.934, 18.764], [10.037, 6.236, 20.819], [2.582, 2.645, 20.745], [2.665, 7.976, 24.285], [5.555, 0.922, 19.129], [0.678, 6.192, 18.963], [5.327, 6.229, 23.175], [6.441, 4.479, 22.885], [7.912, 7.978, 24.277], [8.166, 10.08, 19.963], [6.357, 2.878, 19.262], [3.918, 0.979, 22.697], [2.723, 9.927, 20.364], [6.765, 6.23, 24.7], [3.958, 9.731, 24.654], [8.996, 8.176, 20.604], [3.917, 7.983, 22.698], [3.673, 8.12, 20.562], [7.915, 0.979, 24.274], [1.194, 0.978, 22.893], [0.081, 9.726, 23.178], [2.091, 7.433, 19.554], [9.033, 4.269, 20.526], [8.218, 2.324, 19.878], [5.328, 2.729, 23.176], [4.698, 4.063, 18.812], [2.931, 1.551, 18.522], [10.438, 2.785, 21.036], [1.192, 4.48, 22.898], [1.518, 6.226, 24.715], [3.961, 6.229, 24.651], [7.17, 7.727, 20.047], [6.766, 9.73, 24.703], [4.693, 8.376, 18.794], [0.407, 6.68, 16.945], [9.163, 4.485, 22.692], [3.914, 4.483, 22.695], [9.207, 6.228, 24.656], [5.151, 2.781, 21.046], [1.194, 7.973, 22.896], [6.311, 9.497, 19.389], [5.327, 9.73, 23.179], [9.282, 7.936, 16.834], [7.224, 0.146, 14.973], [6.443, 7.98, 22.886], [8.935, 1.607, 16.997], [2.1, 9.659, 17.768], [8.18, 6.457, 15.884], [8.968, 10.046, 13.846], [3.876, 2.258, 10.398], [9.465, 2.561, 11.442], [4.234, 2.461, 16.31], [5.611, 8.464, 12.018], [2.768, 4.253, 14.781], [6.114, 6.15, 18.137], [6.751, 2.971, 17.336], [7.222, 4.674, 19.921], [0.619, 1.235, 10.982], [5.974, 7.581, 14.926], [0.271, 4.631, 15.266], [9.85, 9.51, 15.885], [10.386, 9.632, 21.116]]}, "structure_after_r2SCAN": {"cell_angstrom": [10.5, 10.5, 30.0], "elements": "O O O O O Si Si O O O O O O O Si O O Si O O O Si Si Si Si O O Si O O O Si O Si O O O O O O O Si O O O Si O Si O O Si Si O O Si O Si O O Si Si O O O Si O Si O O Si O Si O O O O Hf Hf O Hf Hf O O O O O O O O Hf O O Hf Hf O Hf O Hf Hf O O O Hf O Hf Hf O Hf O Hf O O O O Hf O Hf Hf O Hf O Hf O Hf O O O O O O O O O O O O O O O Hf Hf Hf O O Ra Ra O Y O Y Ra Ra O Ra O O O O Ra O O", "tags": "00010000110000011110000101110100111110010010011010111110110100111001111021121221221111122221212221111121122211212212122211121112221211222121211211111111111111111", "positions_angstrom": [[8.595, 2.858, 5.285], [7.49, 2.323, 7.595], [4.572, 2.184, 7.879], [4.511, 4.823, 13.108], [8.938, 7.068, 8.536], [7.246, 3.088, 6.186], [4.482, 1.883, 6.29], [7.182, 4.684, 6.468], [1.966, 5.99, 12.586], [4.581, 7.687, 9.765], [0.291, 10.341, 7.949], [3.583, 8.041, 5.833], [9.866, 8.601, 6.243], [5.073, 6.066, 6.397], [10.054, 2.414, 5.887], [2.284, 3.718, 12.046], [1.179, 5.232, 9.985], [5.093, 2.542, 9.357], [3.781, 10.042, 10.496], [5.875, 2.416, 5.606], [7.478, 7.368, 6.434], [3.532, 6.531, 6.437], [8.811, 2.454, 8.517], [5.986, 4.824, 12.48], [6.568, 6.095, 6.971], [7.834, 1.053, 12.206], [1.97, 8.237, 10.117], [3.742, 0.928, 11.359], [2.935, 6.519, 7.957], [5.724, 4.005, 9.304], [10.207, 0.818, 5.549], [3.209, 9.513, 6.42], [3.714, 5.213, 9.758], [0.675, 8.385, 11.01], [2.607, 0.769, 12.506], [9.911, 9.093, 10.084], [8.919, 1.077, 9.437], [2.65, 5.409, 5.623], [6.499, 6.269, 8.592], [6.275, 1.658, 10.105], [4.184, 0.282, 6.045], [2.167, 3.931, 6.164], [8.858, 3.524, 9.68], [8.343, 9.506, 8.062], [10.048, 2.59, 7.497], [8.961, 7.519, 10.107], [6.527, 3.308, 12.227], [9.527, 10.202, 8.959], [10.271, 4.356, 12.169], [0.786, 3.398, 5.461], [5.336, 5.595, 9.626], [1.013, 0.482, 12.317], [10.235, 7.051, 11.075], [5.92, 5.761, 11.164], [1.168, 4.882, 11.594], [2.064, 4.099, 7.798], [3.428, 8.747, 9.511], [-0.019, 1.024, 13.431], [1.741, 9.798, 5.825], [2.903, 4.71, 13.22], [8.673, 8.107, 7.267], [3.147, 9.31, 8.023], [8.086, 7.992, 13.816], [6.958, 5.559, 13.559], [7.142, 6.882, 14.51], [3.262, 2.797, 5.759], [2.335, 5.307, 8.869], [7.666, 7.92, 10.811], [5.124, 0.952, 12.282], [6.461, 1.733, 11.732], [0.791, 9.295, 12.332], [0.245, 10.005, 6.359], [3.352, 2.646, 24.615], [4.039, 10.201, 16.074], [0.654, 2.939, 16.972], [0.91, 2.645, 24.676], [9.003, 0.847, 20.523], [2.06, 4.394, 24.25], [8.56, 7.894, 22.661], [5.724, 9.434, 15.768], [-0.529, 6.144, 23.151], [8.6, 9.65, 24.612], [3.997, 6.148, 20.893], [1.501, 4.688, 19.383], [-0.417, 1.027, 18.864], [4.651, 9.586, 21.036], [6.802, 8.94, 17.366], [8.6, 2.649, 24.614], [6.158, 2.647, 24.669], [2.058, 0.894, 24.249], [5.839, 0.897, 22.851], [9.48, 4.354, 18.754], [7.306, 4.396, 24.243], [3.173, 4.29, 20.514], [0.91, 9.643, 24.674], [-0.527, 2.646, 23.146], [8.562, 0.903, 22.658], [0.811, 2.687, 18.944], [3.256, 0.969, 20.403], [9.246, 7.881, 18.786], [9.466, 6.155, 20.797], [2.029, 2.566, 20.724], [2.059, 7.893, 24.252], [4.995, 0.848, 19.094], [0.129, 6.138, 18.974], [4.721, 6.147, 23.141], [5.835, 4.397, 22.852], [7.306, 7.896, 24.244], [7.575, 10.008, 20.002], [5.793, 2.803, 19.221], [3.312, 0.897, 22.664], [2.175, 9.829, 20.358], [6.159, 6.147, 24.667], [3.352, 9.649, 24.621], [8.395, 8.113, 20.585], [3.31, 7.9, 22.664], [3.138, 8.039, 20.505], [7.309, 0.897, 24.241], [0.588, 0.896, 22.86], [-0.526, 9.644, 23.145], [1.564, 7.362, 19.489], [8.471, 4.184, 20.459], [7.668, 2.245, 19.797], [4.722, 2.646, 23.142], [4.111, 3.982, 18.78], [2.374, 1.419, 18.544], [9.856, 2.7, 21.02], [0.586, 4.397, 22.864], [0.912, 6.144, 24.682], [3.355, 6.147, 24.618], [6.604, 7.649, 19.962], [6.16, 9.647, 24.669], [4.14, 8.304, 18.739], [-0.036, 6.714, 16.959], [8.557, 4.402, 22.659], [3.308, 4.4, 22.662], [8.6, 6.146, 24.623], [4.589, 2.698, 21.019], [0.587, 7.891, 22.863], [5.753, 9.433, 19.331], [4.721, 9.647, 23.146], [8.85, 7.956, 16.869], [6.975, 0.131, 14.873], [5.837, 7.898, 22.852], [8.456, 1.786, 16.94], [1.622, 9.548, 17.684], [7.791, 6.448, 15.936], [8.804, 10.039, 13.93], [3.815, 2.193, 10.354], [9.497, 2.462, 11.424], [3.582, 2.417, 16.385], [5.625, 8.495, 12.018], [2.535, 4.39, 14.72], [5.55, 6.076, 18.04], [6.173, 2.908, 17.302], [6.667, 4.593, 19.868], [0.573, 1.048, 10.895], [5.688, 7.622, 14.777], [0.024, 4.714, 15.215], [9.539, 9.527, 15.953], [9.802, 9.564, 21.095]]}, "run_times": ["melt and quench of 2 cells with the learned potential PET-MAD, 64 runs (161 atoms): 4,298 to 8,013 s each on 4 vCPUs (AMD EPYC).", "r²SCAN relaxation, 128 runs (161 atoms): 317 to 2,439 s each on 16 vCPUs (AMD EPYC, Intel Xeon).", "HSE06 single point, 4 runs (161 atoms): 705 to 939 s each on 16 vCPUs (AMD EPYC, Intel Xeon)."]}